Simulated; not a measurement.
{"formula": "Sc5CSe4", "space_group": "I4/m", "property": "relaxed structure and formation energy", "method": {"name": "r²SCAN", "program": "dft", "known_error": "On compounds other than oxides and halides in our tests, it missed measured formation enthalpies by 0.06 eV per atom and volumes by 1.6% on average. Its competing phases and elements may have used any of our builds. Put on one zero, their energies agreed within 0.13 meV per atom in nine of ten, but about one magnetic run in fifty ended in another state."}, "notes": ["A learned potential took the relaxation's first steps, and DFT finished it. No distortion of lower symmetry was looked for, except any that an order of spins or orbitals brings, so the crystal may be unstable against one.", "The hull is built from a list of measured and predicted phases of these elements, in the same method. Most of those were relaxed by a learned potential and then loosely by DFT, which in a few left the potential's cell as it was.", "In our tests the cohesive energies of 22 transition metals missed by 0.4 eV per atom on average, and a compound carries its elements' errors in proportion.", "The states at the Fermi level are averaged over about 0.1 eV.", "A label such as Sc1 counts that element's sites, in the structure's order.", "The formation energy is relative to hcp Sc (ferromagnetic in r²SCAN, unlike the real metal; the moments lower that metal by about 40 meV per Sc atom), graphite and trigonal Se.", "Our list of phases has no other structure of this formula, so none was compared."], "caution": "Some of these results are doubtful; see the notes after them.", "values": {"formation_energy_eV_per_atom": -1.648, "energy_above_hull_meV_per_atom": 30, "cohesive_energy_eV_per_atom": 5.43, "band_gap_eV": 0.0, "states_at_fermi_level_per_eV_per_atom": 0.45, "unenhanced_sommerfeld_coefficient_mJ_per_K2_per_mol_of_atoms": 1.06, "density_g_per_cm3": 4.81, "volume_Å3_per_atom": 19.07, "magnetic_order": "ferromagnetic", "kind_of_order_is_decided_in_this_method": false, "dimensions_of_bonding": 3, "is_polar": false, "nearest_neighbours_Å": {"Sc–C": 2.26, "Sc–Se": 2.69}, "neighbours": {"Sc1": "2 C at 2.66 Å, 4 Se at 2.70 Å and 8 Sc at 3.49 Å [ScC₂Se₄ octahedron]", "Sc2": "1 C at 2.26 Å, 5 Se at 2.69 to 3.04 Å and 4 Sc (2 at 3.19 and 2 at 3.49 Å) [ScCSe₅ octahedron, uneven bonds, angles 79 to 100°]", "C": "6 Sc (4 at 2.26 and 2 at 2.66 Å)", "Se": "6 Sc at 2.69 to 3.04 Å"}, "lowest_mixture_of_other_formulas": [{"formula": "Sc6CSe5", "space_group": "C2/m", "share_of_atoms": 0.9, "formation_energy_eV_per_atom": -1.71, "structure_is_by_analogy": true}, {"formula": "Sc2CSe", "space_group": "P6_3/mmc", "share_of_atoms": 0.1, "formation_energy_eV_per_atom": -1.387, "structure_is_from": "OQMD"}], "energy_above_that_mixture_meV_per_atom": 30}, "structure": {"cell": {"a": 8.472, "c": 5.314}, "sites": [["Sc", "2a", 0, 0, 0], ["Sc", "8h", 0.248, 0.4133, 0], ["C", "2b", 0, 0, 0.5], ["Se", "8h", 0.0941, 0.6955, 0]], "relaxed_in": "r²SCAN", "before_relaxation": {"source": "a calculated one from the Open Quantum Materials Database", "space_group": "I4/m", "cell": {"a": 8.496, "c": 5.313}, "sites": [["Sc", "2a", 0, 0, 0], ["Sc", "8h", 0.2487, 0.4118, 0], ["C", "2b", 0, 0, 0.5], ["Se", "8h", 0.0928, 0.6942, 0]]}}, "notes_on_the_results": {"notes": ["Through its 2 C and 4 Se, Sc1 shares edges with 12 Sc, and corners with 6 Sc (Sc–C/Se–Sc 169 to 180°). Through its 1 C and 5 Se, Sc2 shares edges with 12 Sc, and corners with 6 Sc (Sc–C/Se–Sc 161 to 180°).", "The relaxed crystal is itself among the listed phases, one from OQMD.", "The magnetic order is undecided, since the lowest states are too close to rank with confidence. DFT often gives a metal weak moments that the real one lacks, so this one's may not be real."]}, "run_times": {"relaxation_and_ground_state": ["The learned potential PET-MAD, first guess at the structure, which DFT may not use (10 atoms): 27 s on 4 vCPUs (Intel Xeon).", "r²SCAN single point, 8 runs (10 atoms): from 10 s (180 k-points, light settings) to 23 s (500 k-points) on 4 vCPUs (AMD EPYC), summing to 2.2 min.", "r²SCAN single point, 7 runs (spin-polarised): from 8 s to 28 s (both of those: 20 atoms, 90 k-points, light settings) on 16 vCPUs (AMD EPYC), summing to 1.9 min.", "r²SCAN relaxation, 2 runs (10 atoms): 10 s (256 k-points, 4 steps) and 17 s (180 k-points, spin-polarised, 5 steps) on 16 vCPUs (AMD EPYC).", "r²SCAN single point with band energies (10 atoms, 500 k-points, bands at 191 k-points, spin-polarised): 25 s on 16 vCPUs (AMD EPYC).", "Together these used 55 vCPU-minutes."]}}